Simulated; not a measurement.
{"formula": "KCuZrTe2Se", "space_group": "Cmcm", "property": "optical response and colour of a metal", "method": {"name": "r²SCAN+rVV10", "program": "dft", "known_error": "In our tests on 21 metals, its reflectance near 633 nm missed the measured one by 4 percentage points in the median, but by 19 to 28 in copper, TiN and AuAl₂, and in an earlier test by 38 in VN."}, "notes": ["The spectrum is that of independent particles, without local fields or spin–orbit coupling. The free electrons' damping isn't calculated, but taken as 0.1 eV. The transitions between bands are smeared by 0.1 eV, and their lifetimes, which would smooth peaks and dips, are left out.", "A reflectance is a flat surface's at normal incidence, and the colour is that of its mirror reflection in daylight. They and ε are means over polarisations. The film is free-standing and has that mean ε, and the sunlight is AM1.5G. The sphere is far smaller than the wavelength, and a value for a range is a mean over photon energy.", "The remaining notes are on the crystal's structure and ground state.", "r²SCAN+rVV10 puts Cu's and Ag's filled d levels too high, so such a compound's gap is typically 0.6 to 1.1 eV too narrow, and can close."], "caution": "Some of these results are doubtful; see the notes after them.", "structure": {"cell": {"a": 4.044, "b": 15.187, "c": 10.437}, "sites": [["K", "4c", 0, 0.2671, 0.25], ["Cu", "4c", 0, 0.5322, 0.25], ["Zr", "4a", 0, 0, 0], ["Te", "8f", 0, 0.3667, 0.552], ["Se", "4c", 0, 0.9415, 0.25]], "relaxed_in": "r²SCAN+rVV10", "starting_structure": "a calculated one from the Open Quantum Materials Database"}, "values": {"unscreened_plasma_energy_of_free_electrons_eV": null, "polarisation_of_plasmon_and_onset": "none, as they are those of the mean ε", "lowest_plasmon_eV": null, "interband_onset_eV": null, "reflectance_percent": {"450 nm": 31, "550 nm": 40, "633 nm": 39, "650 nm": 38}, "permittivity_at_633_nm": {"ε1": 13, "ε2": 10}, "interband_ε2": {"0.5 eV": 7.2, "0.75 eV": 6.8, "1 eV": 4.8, "1.25 eV": 3.5, "1.5 eV": 5.1, "2 eV": 11, "3 eV": 4.5, "5 eV": 7.1}, "colour_CIELAB": {"L*": 69, "a*": -1, "b*": 11, "C*": 11}, "sunlight_absorbed_by_an_opaque_piece_percent": 66, "daylight_through_a_10_nm_film_percent": 35, "width_of_hyperbolic_range_eV": 0.0, "absorption_of_a_small_sphere_in_water_um2_per_um3": {"400 to 700 nm": 15, "700 to 1350 nm": 3.3}, "mean_interband_ε2_from_800_to_2500_nm": 5.3}, "ground_state": {"method": "r²SCAN+rVV10", "program": "dft", "energy_above_hull_meV_per_atom": 5, "magnetic_order": "none"}, "notes_on_the_results": {"notes": ["In this method it is a semimetal, whose few free carriers depend on how the Fermi level is smeared. Their plasma energy comes out about 0.3 eV (0.4 along a, 0.1 along b and 0.1 along c), which is too rough to count as a value, and the plasmon gets none either.", "Up to 8 eV, the mean ε₂ of the transitions between bands has local peaks of 16 at 2.2 eV and 8.5 at 4.7 eV. It is already over 1 at 0.3 eV, the lowest energy that is looked at, so no onset is given.", "At 633 nm, by axis, ε is 4.1 + 8.9i along a, 13 + 4.9i along b and 21 + 17i along c. Depending on the polarisation, it reflects 34% along a, 34% along b and 48% along c, a contrast of 13 points by the unrounded values.", "Between 0.5 and 5 eV, a small sphere of it in water absorbs with its most prominent peak at 2.83 eV, where its cross-section for each volume is 23 μm² per μm³ and ε is −1.4 + 5.2i for the polarisation that absorbs most. By 5 eV that cross-section has risen further, to 40. The sphere's plasmon needs ε₁ near −3.5 and a small ε₂.", "From 6.58 eV to 7.75 eV, ε₁ is negative for one polarisation and positive for another, and that is the widest of several such stretches. But to count as hyperbolic it has to be larger in size than ε₂ in both, and no such range is 0.05 eV wide. Within that stretch it comes nearest at 7.28 eV, where ε is 0.04 + 6.3i along a, −1.4 + 6.0i along b and 1.1 + 5.5i along c."]}, "run_times": {"this_property": ["r²SCAN+rVV10 single point with independent-particle optics (12 atoms, 270 k-points, 186 bands, k·p interpolation between the k-points): 50 s on 16 vCPUs (Intel Xeon)."]}}